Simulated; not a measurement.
{"formula": "Er5S7", "space_group": "C2/m", "property": "plasma frequency and Fermi velocity", "method": {"name": "r²SCAN", "program": "Our DFT code and BoltzTraP2 26.3.1", "known_error": "In our tests on 28 metals, its plasma frequencies missed the measured ones by 13% in the median and were mostly too high, most of all in the magnets Fe and FeSn, at 1.7 and 2.6 times the measured."}, "notes": ["BoltzTraP2 interpolated the bands from 614 irreducible k-points. The sums over the Fermi surface are at 300 K, without spin–orbit coupling. The plasma frequency is Drude's, unscreened. All electrons are taken to have one mean free path λ, which isn't calculated. Correlations that make electrons heavier are left out.", "The remaining notes are on the crystal's structure and ground state.", "Er is calculated as trivalent, with its 4f electrons held in the core, so their moment and levels are left out. Its PAW file is pslibrary's, regenerated with an added f projector that was set by agreement with VASP."], "structure": {"cell": {"a": 12.677, "b": 3.757, "c": 11.484, "beta": 104.56}, "sites": [["Er", "2a", 0, 0, 0], ["Er", "4i", 0.1117, 0, 0.4215], ["Er", "4i", 0.2999, 0, 0.1873], ["S", "2d", 0, 0.5, 0.5], ["S", "4i", 0.0414, 0, 0.7851], ["S", "4i", 0.2591, 0, 0.6469], ["S", "4i", 0.3412, 0, 0.9485]], "relaxed_in": "r²SCAN", "starting_structure": "a calculated one from the Materials Project"}, "values": {"plasma_frequency_eV": 2.25, "rms_fermi_velocity_1e5_m_per_s": 6.27, "resistivity_times_mean_free_path_1e-16_ohm_m2": 62.4, "lowest_plasma_frequency_eV": 0.97, "highest_plasma_frequency_eV": 3.42, "resistivity_times_mean_free_path_along_best_axis_1e-16_ohm_m2": 27.9, "resistivity_times_mean_free_path_along_worst_axis_1e-16_ohm_m2": 293}, "ground_state": {"method": "r²SCAN", "program": "our DFT code", "energy_above_hull_meV_per_atom": 6, "magnetic_order_without_4f_moments": "none"}, "notes_on_the_results": {"notes": ["The plasma frequency is 3.42 eV along b, 1.60 at 9° from a and 0.97 at 9° from the normal to the ab plane, with a root mean square of 2.25. On their own k-mesh, these sums have 0.11 states per eV and atom at the Fermi level.", "The resistivity times λ is 27.9 × 10⁻¹⁶ Ω m² along b, 114 at 7° from a and 293 at 7° from the normal to the ab plane, with a harmonic mean of 62.4."]}, "run_times": {"this_property": ["Our DFT code, r²SCAN single point with band energies, 5 runs (12 atoms, 180 k-points): from 10 s (bands at 85 k-points) to 16 s (bands at 614 k-points) on 16 vCPUs (AMD EPYC), summing to 63 s.", "BoltzTraP2, band interpolation and Boltzmann transport, 3 runs (12 atoms, 3 bands): from 2 s (85 irreducible k-points) to 4 s (614 irreducible k-points) on 4 vCPUs (AMD EPYC), summing to 9 s.", "Together these used 17 vCPU-minutes."]}}